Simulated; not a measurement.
{"formula": "Ac2WN4", "space_group": "C2/m", "property": "refractive index and optical absorption", "method": {"name": "r²SCAN by independent particles, moved to HSE06's gap, without excitons, local fields, phonons or spin–orbit coupling", "program": "dft", "known_error": "In our tests on 54 crystals with direct gaps over 1.2 eV, it missed the refractive index measured below the gap by 3% on average, while Abbe numbers were about a quarter too high, and absorption near the edge was often only half the measured."}, "notes": ["If p, d or f levels of W form a band edge, spin–orbit coupling mixes them, which can brighten a weak or forbidden transition, though not one that parity forbids, and can shrink the spread between polarisations.", "The onsets share the error of HSE06's gap. In our tests on 150 semiconductors to which it gave 1 to 4 eV, HSE06 missed the measured gap by 0.3 eV on average, and was up to about 1 eV too narrow in ionic ones.", "The remaining notes are on the crystal's structure and ground state.", "The gap in r²SCAN is typically 20 to 30% too narrow, by our tests."], "structure": {"cell": {"a": 12.473, "b": 5.89, "c": 7.482, "beta": 117.83}, "sites": [["Ac", "4i", 0.0289, 0, 0.2534], ["Ac", "4i", 0.338, 0, 0.2345], ["W", "4i", 0.3189, 0, 0.7692], ["N", "4i", 0.1473, 0, 0.6353], ["N", "4i", 0.4064, 0, 0.6213], ["N", "8j", 0.1402, 0.2458, 0.067]], "relaxed_in": "r²SCAN", "starting_structure": "a calculated one from the Alexandria database"}, "values": {"refractive_index_at_long_wavelengths": 2.53, "electronic_permittivity": 6.39, "refractive_index_at_589_nm": 2.66, "refractive_index_at_589_nm_by_polarisation": {"nearly perpendicular to the ab plane": 2.61, "along b": 2.65, "at 9° from a": 2.71}, "birefringence_at_long_wavelengths": 0.077, "birefringence_at_589_nm": 0.093, "abbe_number": 15, "onset_of_direct_absorption_at_1_per_μm_eV": 3.31, "onset_above_band_gap_eV": 0.67, "onset_of_direct_absorption_at_10_per_μm_eV": 3.7, "direct_absorption_at_589_nm_per_μm": 0, "efficiency_of_an_ideal_solar_cell_0.5_μm_thick_by_direct_absorption_percent": 2.2}, "ground_state": {"method": "r²SCAN", "program": "dft", "energy_above_hull_meV_per_atom": 22, "magnetic_order": "none"}, "notes_on_the_results": {"notes": ["Every transition is moved up by 0.57 eV, which makes the least direct gap 2.87 eV, as in HSE06. The band gap in HSE06 is 2.64 eV, and without phonons nothing is absorbed between the two.", "The transition across r²SCAN's least direct gap, at Γ, is forbidden or nearly so: its Kane energy 2|p|²/m is under 0.01 eV. The first transition at that point whose mean Kane energy is 1 eV or more lies 1.15 eV higher.", "Direct absorption that is under 1 per μm, but can still matter in a thick piece, begins at the least direct gap of 2.87 eV.", "Some polarisation reaches 1 per μm at 3.28 eV, and at 3.47 eV all of them do, a spread of 0.19 eV. The first polarisation lies nearly perpendicular to the bc plane and the last along b, 90° apart.", "Up to 10 eV, the mean ε₂, smoothed by 0.1 eV, has a peak of 8.3 at 6.2 eV.", "Sunlight (AM1.5G) offers 4.6 mA/cm² above the band gap of 2.64 eV, of which a film 500 nm thick on a mirror, with no reflection at its front, absorbs 1.1 by direct transitions. With only the radiative loss of a perfect absorber with that gap, a film's efficiency would be 2.2%.", "The remaining notes are on the crystal's structure and ground state.", "The crystal lies 22 meV per atom above another structure of this formula, one built by analogy with a form of Ac₂CrN₄, in space group P2_1/c."]}, "run_times": {"this_property": ["HSE06 single point with band energies (14 atoms, 36 k-points, bands at 7 k-points): 63 s on 16 vCPUs (Intel Xeon).", "r²SCAN single point with independent-particle optics, 2 runs (14 atoms, 72 k-points): 38 s (1 k-point for the optics, 80 empty bands) and 28 min (107 empty bands, k·p interpolation between the k-points) on 4 vCPUs (Intel Xeon).", "Together these used 2.2 vCPU-hours."]}}